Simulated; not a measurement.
{"film": "amorphous In–Ga oxide (In:Ga = 2:1)", "defect": "none", "method": "Plane-wave PAW DFT in VASP 6.6.1, with the potentials In_d, Ga_d_GW, Zn, O and H, at 450 eV, in a periodic amorphous cell of about 72 metal atoms, made self-consistent at the one k-point (¼, ¼, ¼). Each run begins with a rough one in PBEsol, which in a charged cell gives a BRMIX warning, as it starts from neutral atoms. Every run is a single point at a structure that r²SCAN relaxed in our DFT code, in a cell that a learned potential had quenched. r²SCAN and LAK are meta-GGAs, and HSE06 is a screened hybrid. A shift is a core electron's binding energy, as XPS sees it, less its element's mean in the perfect cell. An initial-state shift has no hole, and is that of the depth of r²SCAN's 1s level, for the metals too. A shift with the hole comes from the cost in total energy of taking an electron from one atom's O 1s, In 3d, Ga 2p or Zn 2p shell and out of the cell, while the valence electrons relax, without spin, and the atoms and the other core electrons are held. That cost less the 1s level's depth is set against its mean over eight O, or two atoms of that metal, drawn at random from the perfect cell, and the difference is added to the initial-state shift. So a cell's drawn atoms of one element have the same mean shift in every method, and the methods' agreement on the metals is partly by construction. The crystals were relaxed in r²SCAN in VASP, and then run likewise. In, Ga and Zn count as bonded to O within 2.65, 2.35 and 2.5 Å, and to H within 2.45, 2.2 and 2.25, and H to O within 1.3.", "film's_making": "The film is modelled by 8 cubic, periodic and stoichiometric cells of 180 atoms, with no surface and no hydrogen of their own. A learned potential cooled each from a melt, at 10 K/ps from 1,900 to 700 K, at no pressure. r²SCAN relaxed the cells to zero pressure, though a cube keeps a shear stress of about 1 GPa, and aged them: it put a vacancy (neutral, and +2) or a proton at each O, or a hydride beside each metal atom, relaxed, undid that and relaxed again, and kept any form that was over 0.04 eV lower with no O–O or metal–metal bond. A wider search can still find lower ones. A sputtered or ALD film isn't made so, and its structure may differ.", "known_errors": "An initial-state shift can have the wrong sign beside a defect: in our first 450 or so defects, r²SCAN's hole added 0.4 to 1.0 eV at a hydroxyl, and took 0.3 to 1.0 eV from a metal with trapped electrons, 0.2 ± 0.1 from a hydride's metal and 0.1 ± 0.2 from an O beside a vacancy. Beside a charged defect that was alone, with no free carriers, the shifts would be roughly 0.2 eV higher for each positive charge and lower for each negative one, which can be 100% of them, and that isn't added. The few drawn atoms leave the zero of the shifts with a hole unsure by about 0.04 eV, or 8% of a shift of 0.5 eV. In five defects' cells, a cutoff of 600 eV or four k-points moved r²SCAN's shifts by at most 0.01 eV, or 2% of their mean size. Between gases, such shifts were within about 5% of those of PySCF with all electrons, though each metal had only two or three gases. No larger cell was tried, and no second code has repeated a film.", "lab_check": "Against hydroxyls' measured O 1s shifts in eight crystalline hydroxides and oxyhydroxides, r²SCAN's were 14% (0.16 eV) off on average, mostly too small, which passes our bar of 25%. LAK's and HSE06's were 12% off. In amorphous InGaZnO₄, ZnGa₂O₄ and ZnAl₂O₄, seven separations of O 1s from a metal's line, less the same in that metal's own oxide, were 92% (0.23 eV) off in r²SCAN, which misses that bar, though the sources themselves scatter by 0.1 to 0.3 eV. The shifts of metal–metal bonds in GaSe and InSe had the right sign and were 33% too small, but are too few for a test. No shift at a vacancy or a hydride was checked.", "series": "XPS shifts: perfect cells of amorphous In–Ga oxide (In:Ga = 2:1)", "cell": {"name": "cell 2", "atoms": "In48 Ga24 O108", "side_Å": 13.15, "film's_density_g/cm³": 6.44}, "atoms": [{"line": "In 3d of atom 11", "neighbours": "O at 2.05, 2.09, 2.12, 2.20 and 2.22 Å; nearest metal Ga at 3.10 Å", "initial-state_shift_in_r²SCAN_eV": -0.01, "shift_with_the_hole_eV": {"r²SCAN": -0.02, "LAK": -0.02, "HSE06": -0.01}}, {"line": "In 3d of atom 22", "neighbours": "O at 2.10, 2.10, 2.12, 2.15, 2.27 and 2.56 Å; nearest metal Ga at 3.29 Å", "initial-state_shift_in_r²SCAN_eV": -0.1, "shift_with_the_hole_eV": {"r²SCAN": -0.1, "LAK": -0.09, "HSE06": -0.1}}, {"line": "Ga 2p of atom 58", "neighbours": "O at 1.82, 1.82, 1.83 and 1.95 Å; nearest metal In at 3.08 Å", "initial-state_shift_in_r²SCAN_eV": -0.02, "shift_with_the_hole_eV": {"r²SCAN": -0.03, "LAK": -0.04, "HSE06": -0.03}}, {"line": "Ga 2p of atom 66", "neighbours": "O at 1.84, 1.85, 1.85 and 1.95 Å; nearest metal In at 3.13 Å", "initial-state_shift_in_r²SCAN_eV": 0.05, "shift_with_the_hole_eV": {"r²SCAN": 0.06, "LAK": 0.06, "HSE06": 0.06}}, {"line": "O 1s of atom 73", "neighbours_(and_how_many_O_each_metal_has)": "Ga at 2.04 Å (6 O), In at 2.12 Å (5 O), In at 2.19 Å (6 O), In at 2.26 Å (7 O)", "initial-state_shift_in_r²SCAN_eV": 0.57, "shift_with_the_hole_eV": {"r²SCAN": 0.46, "LAK": 0.48, "HSE06": 0.46}}, {"line": "O 1s of atom 85", "neighbours_(and_how_many_O_each_metal_has)": "Ga at 1.98 Å (6 O), In at 2.10 Å (6 O), In at 2.14 Å (6 O)", "initial-state_shift_in_r²SCAN_eV": -0.51, "shift_with_the_hole_eV": {"r²SCAN": -0.58, "LAK": -0.6, "HSE06": -0.6}}, {"line": "O 1s of atom 105", "neighbours_(and_how_many_O_each_metal_has)": "Ga at 1.83 Å (4 O), Ga at 1.96 Å (6 O), In at 2.16 Å (6 O)", "initial-state_shift_in_r²SCAN_eV": 0.47, "shift_with_the_hole_eV": {"r²SCAN": 0.61, "LAK": 0.63, "HSE06": 0.61}}, {"line": "O 1s of atom 115", "neighbours_(and_how_many_O_each_metal_has)": "In at 2.12 Å (6 O), In at 2.16 Å (5 O), In at 2.20 Å (7 O), In at 2.27 Å (6 O)", "initial-state_shift_in_r²SCAN_eV": -0.58, "shift_with_the_hole_eV": {"r²SCAN": -0.68, "LAK": -0.72, "HSE06": -0.69}}, {"line": "O 1s of atom 117", "neighbours_(and_how_many_O_each_metal_has)": "Ga at 2.00 Å (5 O), In at 2.09 Å (5 O), In at 2.16 Å (6 O), In at 2.44 Å (7 O)", "initial-state_shift_in_r²SCAN_eV": -0.43, "shift_with_the_hole_eV": {"r²SCAN": -0.47, "LAK": -0.49, "HSE06": -0.49}}, {"line": "O 1s of atom 147", "neighbours_(and_how_many_O_each_metal_has)": "Ga at 2.00 Å (5 O), In at 2.08 Å (6 O), Ga at 2.14 Å (6 O), In at 2.19 Å (6 O)", "initial-state_shift_in_r²SCAN_eV": 0.37, "shift_with_the_hole_eV": {"r²SCAN": 0.3, "LAK": 0.29, "HSE06": 0.31}}, {"line": "O 1s of atom 154", "neighbours_(and_how_many_O_each_metal_has)": "Ga at 1.86 Å (4 O), Ga at 1.90 Å (5 O), In at 2.28 Å (6 O), In at 2.45 Å (6 O)", "initial-state_shift_in_r²SCAN_eV": 0.24, "shift_with_the_hole_eV": {"r²SCAN": 0.42, "LAK": 0.44, "HSE06": 0.43}}, {"line": "O 1s of atom 161", "neighbours_(and_how_many_O_each_metal_has)": "Ga at 1.89 Å (4 O), Ga at 2.02 Å (5 O), In at 2.19 Å (7 O), In at 2.23 Å (6 O)", "initial-state_shift_in_r²SCAN_eV": 0.67, "shift_with_the_hole_eV": {"r²SCAN": 0.74, "LAK": 0.75, "HSE06": 0.77}}], "initial-state_shifts_of_all_its_atoms_in_r²SCAN_eV": {"In": {"atoms": 48, "standard_deviation": 0.31, "least": -0.58, "most": 0.57, "mean_by_neighbours,_where_three_or_more_have_them": {"the 3 with 4 O": 0.27, "the 11 with 5 O": 0.09, "the 30 with 6 O": -0.07, "the 4 with 7 O": 0.08}}, "Ga": {"atoms": 24, "standard_deviation": 0.2, "least": -0.34, "most": 0.43, "mean_by_neighbours,_where_three_or_more_have_them": {"the 10 with 4 O": -0.02, "the 10 with 5 O": 0.06, "the 4 with 6 O": -0.11}}, "O": {"atoms": 108, "standard_deviation": 0.34, "least": -0.81, "most": 0.73, "mean_by_neighbours,_where_three_or_more_have_them": {"the 22 with In2Ga": -0.16, "the 15 with In2Ga2": 0.16, "the 11 with In3": -0.29, "the 33 with In3Ga": 0.17, "the 12 with In4": -0.03, "the 11 with InGa2": -0.05}}}, "mean_binding_energy_of_O_1s_less_a_metal_line's,_less_the_same_in_its_crystalline_oxide_eV": {"In 3d, against In₂O₃": {"r²SCAN": -0.02, "LAK": -0.01, "HSE06": -0.03}, "Ga 2p, against β-Ga₂O₃": {"r²SCAN": -0.4, "LAK": -0.38, "HSE06": -0.39}}, "mean_seconds_for_one_hole_on_16_vCPUs,_with_the_last_two_starting_from_r²SCAN's_orbitals": {"the start in PBEsol": 302, "r²SCAN": 469, "LAK": 702, "HSE06": 2718}, "run_times": ["r²SCAN ground state, with core levels and field gradients, in VASP (180 atoms): 943 s on 16 vCPUs (AMD EPYC).", "single points with a core hole in r²SCAN, then LAK, then HSE06, in VASP, 12 runs (180 atoms): 2,736 to 6,074 s each on 16 vCPUs (AMD EPYC, Intel Xeon).", "LAK ground state, with core levels and field gradients, in VASP (180 atoms): 890 s on 16 vCPUs (Intel Xeon).", "HSE06 ground state, with core levels and field gradients, in VASP (180 atoms): 3,701 s on 16 vCPUs (Intel Xeon)."]}